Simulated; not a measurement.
{"formula": "BiSn5Te4", "space_group": "I4/mmm", "property": "optical response and colour of a metal", "method": {"name": "r²SCAN+rVV10", "program": "dft", "known_error": "In our tests on 21 metals, its reflectance near 633 nm missed the measured one by 4 percentage points in the median, but by 19 to 28 in copper, TiN and AuAl₂, and in an earlier test by 38 in VN."}, "notes": ["The spectrum is that of independent particles, without local fields or spin–orbit coupling. The free electrons' damping isn't calculated, but taken as 0.1 eV. The transitions between bands are smeared by 0.1 eV, and their lifetimes, which would smooth peaks and dips, are left out.", "A reflectance is a flat surface's at normal incidence, and the colour is that of its mirror reflection in daylight. They and ε are means over polarisations. The film is free-standing and has that mean ε, and the sunlight is AM1.5G. The sphere is far smaller than the wavelength, and a value for a range is a mean over photon energy. The dip is the lowest clear local minimum from 390 to 750 nm, and its place is only rough.", "The lowest plasmon is taken as the first energy at which ε₁ rises through zero with an ε₂ under 2, or under 5 if that zero is sharp. The strongest peak of energy loss can lie far higher. Over 8 eV ε₁ often grazes zero, so the plasmon can be many eV wide, and another zero could have counted. Its energy hasn't been tested against measurement."], "structure": {"cell": {"a": 4.445, "c": 31.797}, "sites": [["Bi", "2a", 0, 0, 0], ["Sn", "2b", 0, 0, 0.5], ["Sn", "4e", 0, 0, 0.0999], ["Sn", "4e", 0, 0, 0.2995], ["Te", "4e", 0, 0, 0.2003], ["Te", "4e", 0, 0, 0.4002]], "relaxed_in": "r²SCAN+rVV10", "starting_structure": "a calculated one from the Alexandria database"}, "values": {"unscreened_plasma_energy_of_free_electrons_eV": 3.36, "least_unscreened_plasma_energy_over_polarisations_eV": 2.68, "polarisation_of_plasmon_and_onset": "across c", "lowest_plasmon_eV": 14.7, "interband_onset_eV": null, "reflectance_percent": {"450 nm": 76, "550 nm": 74, "633 nm": 78, "650 nm": 78}, "permittivity_at_633_nm": {"ε1": -28, "ε2": 34}, "dip_in_reflectance": {"wavelength_nm": 510, "reflectance_percent": 72}, "interband_ε2": {"0.5 eV": 34, "0.75 eV": 40, "1 eV": 67, "1.25 eV": 75, "1.5 eV": 80, "2 eV": 31, "3 eV": 11, "5 eV": 1.9}, "plasmonic_quality_−ε1/ε2_at_633_nm": 0.83, "colour_CIELAB": {"L*": 89, "a*": 3, "b*": -1, "C*": 3}, "sunlight_absorbed_by_an_opaque_piece_percent": 27, "daylight_through_a_10_nm_film_percent": 13, "width_of_hyperbolic_range_eV": 0.0, "absorption_of_a_small_sphere_in_water_um2_per_um3": {"400 to 700 nm": 8.1, "700 to 1350 nm": 1.8}, "mean_interband_ε2_from_800_to_2500_nm": 60}, "ground_state": {"method": "r²SCAN+rVV10", "program": "dft", "energy_above_hull_meV_per_atom": 28, "magnetic_order": "none"}, "notes_on_the_results": {"notes": ["The free electrons' plasma energy is 3.36 eV (3.7 across c and 2.7 along c). The plasmon is given for light polarised across c, where the crystal conducts best. That polarisation's ε₁ first rises through zero at 0.44 eV, but with an ε₂ of 55 that is too damped to count as a plasmon. The lowest zero that is sharp, or has little loss, is the plasmon at 14.70 eV.", "Up to 8 eV, the mean ε₂ of the transitions between bands has local peaks of 81 at 1.4 eV and 5.6 at 6.4 eV. For light polarised across c, the ε₂ of the transitions between bands is already over 1 at 0.3 eV, the lowest energy that is looked at, so no onset is given. A clear window, in which it stays under 1 just above the plasmon, is looked for only where the plasmon lies under 5 eV.", "Between 0.5 and 5 eV, a small sphere of it in water absorbs with its most prominent peak at 4.77 eV, where its cross-section for each volume is 253 μm² per μm³ and ε is −3.3 + 1.8i. The sphere's plasmon needs ε₁ near −3.5 and a small ε₂.", "From 5.60 eV to 6.19 eV, ε₁ is negative for one polarisation and positive for another, and that is the widest of several such stretches. But to count as hyperbolic it has to be larger in size than ε₂ in both, and no such range is 0.05 eV wide. Within that stretch it comes nearest at 5.70 eV, where ε is −0.43 + 4.0i across c and 0.37 + 3.5i along c."]}, "run_times": {"this_property": ["r²SCAN+rVV10 single point with independent-particle optics (10 atoms, 200 k-points, 160 bands, k·p interpolation between the k-points): 2.6 min on 4 vCPUs (Intel Xeon)."]}}